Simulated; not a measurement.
{"title": "Selective deposition: RuCpEt(CO)₂ [dicarbonyl(cyclopentadienyl)(ethyl)ruthenium] on a layer of the inhibitor SiMe₂(NMe₂)₂ [bis(dimethylamino)dimethylsilane] on bare TiN(100)", "layer": {"each_molecule_binds_by": "SiMe₂(NMe₂)₂ → SiC₄H₁₂N* + C₂H₆N*", "molecules_in_the_full_cell": 2, "molecules_per_nm2": 1.1, "note": "The layer is taken as given here, whether or not it would form and last at a process's temperature."}, "notation": "A star marks what is bound to the surface, and an inhibitor's group is written as its formula in square brackets.", "series": [{"series": "Selective deposition: RuCpEt(CO)₂ [dicarbonyl(cyclopentadienyl)(ethyl)ruthenium] on a layer of SiMe₂(NMe₂)₂ [bis(dimethylamino)dimethylsilane] on each surface", "what_changes": "the surface"}, {"series": "Selective deposition: each precursor on a layer of SiMe₂(NMe₂)₂ [bis(dimethylamino)dimethylsilane] on bare TiN(100)", "what_changes": "the precursor"}, {"series": "Selective deposition: RuCpEt(CO)₂ [dicarbonyl(cyclopentadienyl)(ethyl)ruthenium] on a layer of each inhibitor on bare TiN(100)", "what_changes": "the inhibitor"}], "method": {"slab": "The slab was cut from the bulk crystal, with 4 atomic layers. The lowest 2 are held at the bulk's places. Its pattern was then repeated in a wider cell. Learned potentials proposed the layer's packing. For this record DFT relaxed all but the 80 held atoms of the slab's 214 (Ti₈₀Si₂C₁₂H₃₆N₈₄), in a periodic cell of 13.36 by 13.36 Å at 90° (1.78 nm²) that is 27.5 Å high. Those atoms and that height are the full layer's.", "dft": "Plane-wave PAW DFT, with a cutoff of 540 eV (around which the plane waves fade out), a 2×2 mesh of k-points shifted from Γ by 0.5 and 0.5 of a step, Gaussian smearing of 0.2 eV and a dipole correction. Each gas is one molecule in a box, at the same cutoff. Structures were converged on r²SCAN+rVV10's own forces, to 0.05 eV/Å, or at worst 0.1, unless a doubt says otherwise, by our optimiser, in which a learned potential only chooses the next point. Each energy is then a single point with a search for lower electronic states, magnetic ones included. The values in optB88-vdW and rev-vdW-DF2 are such single points on r²SCAN+rVV10's structures, and not those methods' own minima or saddles.", "search": "The structures were proposed by the potential PET-MAD (PET-MAD-S 1.6, learned from r²SCAN without spin), with D3(BJ) added. For binding, the whole precursor was dropped on the layer from up to 26 starts, and the lowest were briefly annealed with the layer. A reaction's own start counts as bound too, unless the potential's way in to it has a hump that would hinder it. A lower start behind such a hump is noted, or listed as a reaction if it binds by over 1.8 eV. Each search's energies count from the lowest, in DFT, of a few forms of the layer alone, among them any lower one that it had itself made. These reactions were searched, unless a note says otherwise: the sort that is fastest on the clean face and up to two others, at the roomiest places that the layer leaves, and the likeliest of a few sorts of attack on the inhibitor. For each, the precursor was lowered into the layer from up to 26 starts, held with its bonds half made, and annealed. The lowest structures were climbed to saddles, or scanned along those bonds. Where the top was low, the precursor was also drawn back out by stages, to look for a higher point on its way in. DFT then converged the best path's top and its products, but didn't follow the path between them. A saddle has a negative curvature in DFT along the reacting bonds, and may have soft unstable motions besides. Where none was reached, the top is a structure that springs held, without the springs' energy, which can lie above or below the true saddle. Where the way in has a top too, the values are for the one whose free energy at 500 K is estimated to be higher, and each rate takes whichever is higher by its own method and temperature. A second learned potential also annealed some of the best structures, and its structure is used where DFT found that clearly lower. A lower pose or path, or another reaction altogether, may exist.", "warnings": "The optimiser's points go through the program's interface for dynamics, which can warn of a trajectory's energy whenever the search jumps to an unrelated structure. A real change of electronic state at a given structure shows against its single point, and is then listed as a doubt.", "states": "All of these are r²SCAN+rVV10's, unless a key names another method. An atom's number is its place in the cell, and a bonded neighbour is any atom within about 1.3 times the sum of the covalent radii, which at a saddle can be a mere contact. Energies count from the surface before the step, with any arriving gas far away. Atoms' moments are Hirshfeld's. The dipole is the whole cell's, and is positive where its positive end is on top. The room above a site is the mean distance to the inhibitors' nearest heavy atom from points 1.5, 3 and 4.5 Å above it, each counted up to 6 Å. Positions are those of the precursor and the atoms that hold it, with the vacuum along +z.", "rates": "Rates are by transition-state theory, from each named method's energies on r²SCAN+rVV10's structures, with a value for each temperature. The spread is the range of the methods' logarithms. rev-vdW-DF2 and optB88-vdW are close kin, so their agreement shows little. Gases are ideal, with their translation, rigid rotation, symmetry number and spin. Estimated vibrations come from a rule of ours, which turns a gas's rigid motions into soft vibrations and is fitted to calculated ones, so their prefactors are only typical ones. On 919 calculated states, most of them outside that fit, it misses the free energy's thermal part by 12% on average (about 13-fold in a rate at 280 °C), and by far more with bulky ligands, so it's shifted to match a like calculated state where there is one. For a bulky precursor that is bonded or reacting on an insulator's layer, that shift instead comes from fits of ours to how tightly its structure is held, made on about 4,000 calculated states. With each face left out in turn, they miss those states' thermal part by 5% on average (about threefold in a rate at 250 °C). They're less sure in the most crowded states, and at a top that is no saddle. On a conductor's layer the same fits are used, and are less sure, since they were made on insulators. They're corrected there by half of their mean miss on the clean face, for that precursor or else for others. Every site is taken to cover 0.2 nm², to match the calculated one, to ignore its neighbours and to trap each molecule that strikes it while it's empty. Desorption follows from that by detailed balance. “At once” marks a constant over kT/h, about 10¹³ s⁻¹, where this theory fails and no spread is given. A reaction's rate is how fast an unreacted site is converted for good, if that were its only reaction. A product can fall back until its by-product leaves, or until a further step uses it up, which is assumed to take a second. Only the time that a site spends unreacted is counted, so a rate can exceed that step's. The rate includes the wait for a molecule, so it can't exceed the collisions, and methods that all reach that limit may still differ on the barrier. Tunnelling, other conformers and a weakly bound molecule's free gliding are left out, so the spread isn't the whole error. These are single steps on an ideal face, and not rates of growth."}, "known_errors": ["A second check judged r²SCAN+rVV10's mean errors by pass marks that we fixed beforehand. Its measurements are mostly of small molecules, and its desorptions mostly of weakly bound ones, near 200 K. The 55 free-energy barriers to desorption from metals were 22% off, mostly too high, which passes, but is no better than guessing one value for all (rev-vdW-DF2 was 30% off, mostly too low, and misses). Without Au and Ag r²SCAN+rVV10's error is 32%, which would miss. The 31 on bare oxides and graphite were 18% off, which passes (rev-vdW-DF2 was 29% off, and misses). The 20 prefactors of desorption were 1.5 decades off, mostly too high, which only just passes, but is no better than guessing one value for all. The 16 free-energy barriers to a first reaction on metals were 26% off, mostly too low, which misses (rev-vdW-DF2 was 26% off, mostly too low, and misses). The 14 free-energy barriers to a layer's decomposition on metals were 51% off, mostly too high, which misses, and is no better than guessing one value for all (rev-vdW-DF2 was 50% off, and misses). The worst was four times too high, in a perfect layer that left its fragments no free site, and 3 more layers gave no value. The 10 chances that a precursor reacts at a collision were 4.2 decades off, too high in 8, which misses, and is no better than guessing one value for all (rev-vdW-DF2 was 4.0 decades off, too high in 8, and misses). About half of those references are our estimates from the dose that saturates a face, whereas the calculation is for its best site. The 12 chances that H₂ or CH₄ reacts at a collision with a metal were 1.6 decades off, too high in 12, which passes (rev-vdW-DF2 was 1.0 decades off, too high in 10, and passes). The 43 full layers' densities were 27% off, which misses. On metals the outcome was right for 42 of 43 molecules that react on heating, and 18 of 27 that leave whole, which misses. Another 5 of its slowest cases hadn't ended. No rate was checked for a precursor of Mo, Ru or Hf, on a native oxide, or for any precursor on a layer.", "The layer is one packing in a small periodic cell, on an ideal slab, and a missing molecule repeats in every cell. A real layer has a range of gaps, and boundaries and dirt, and can spread aside to make room. A co-reactant can also change it, as by hydrolysing a silane's remaining ligands. So these numbers don't say whether a real film grows. No barrier in a layer has been checked against a measurement.", "Forty cases on layers were searched again, from another seed and with twice the effort. In r²SCAN+rVV10, 76 bound states moved by 0.06 eV on average (5% of the binding), and three were lower by 0.2 to 0.9 eV. 126 reactions' tops moved by 0.15 eV (13% of their mean distance from the gas's level): 12 were lower by 0.2 to 1.3 eV, and 14 higher by 0.2 to 1.0. Both searches share their potentials and their rules for sites, and can miss the same path.", "Outside the rates, energies are electronic ones, extrapolated to no smearing, with no zero-point, thermal or entropy terms and no spin–orbit coupling. They hold for this slab and coverage, and the slab's size wasn't varied for this case.", "These are calculated steps on ideal slabs, and no forecast of whether or where a film grows, even where the methods agree. A rule that we built on such steps called 22 of 50 published cases of selective deposition rightly (44%), where always saying “no selectivity” gets 25."], "run_times": ["annealing of the layer with the learned potential PET-MAD and D3(BJ), 2 runs (187 to 214 atoms): 506 to 671 s each on 16 vCPUs (AMD EPYC).", "search for the precursor's poses on the layer with the learned potential PET-MAD and D3(BJ), 2 runs (209 to 236 atoms): 642 to 1,044 s each on 16 vCPUs (AMD EPYC).", "search for the precursor's reaction in the layer with the learned potential PET-MAD and D3(BJ), 6 runs (209 to 236 atoms): 2,945 to 4,568 s each on 16 vCPUs (AMD EPYC, Intel Xeon).", "r²SCAN+rVV10 relaxation of a molecule in the DFT code, with the learned potential PET-MAD choosing the steps, 2 runs (2 to 22 atoms): 14 to 73 s each on 8 vCPUs (AMD EPYC).", "r²SCAN+rVV10 single point of a molecule in the DFT code, with a search for lower electronic states, 2 runs (2 to 22 atoms): 18 to 77 s each on 8 vCPUs (AMD EPYC).", "r²SCAN+rVV10 relaxation, with the learned potential PET-MAD choosing the steps, 20 runs (187 to 236 atoms): 135 to 2,456 s each on 16 vCPUs (AMD EPYC, Intel Xeon).", "anneals by molecular dynamics, and relaxations with a learned potential, and not DFT, 12 runs (209 to 236 atoms): 70 to 225 s each on one shared H100.", "a run of the DFT code that needed more memory, 4 runs (236 atoms): 1,226 to 2,635 s each on 16 vCPUs (AMD EPYC, Intel Xeon).", "r²SCAN+rVV10 single point, with a search for lower electronic states, 7 runs (209 to 236 atoms): 396 to 5,135 s each on 32 vCPUs (AMD EPYC, Intel Xeon).", "r²SCAN+rVV10 single point, with a search for lower electronic states, 14 runs (187 to 236 atoms): 1,118 to 6,408 s each on 16 vCPUs (AMD EPYC, Intel Xeon).", "r²SCAN+rVV10 search for a saddle in the DFT code, with the learned potential PET-MAD choosing the steps, 10 runs (209 to 236 atoms): 749 to 8,293 s each on 16 vCPUs (AMD EPYC, Intel Xeon).", "r²SCAN+rVV10 relaxation, with the learned potential PET-MAD choosing the steps (236 atoms): 735 s on 32 vCPUs (AMD EPYC).", "r²SCAN+rVV10 search for a saddle in the DFT code, with the learned potential PET-MAD choosing the steps, 2 runs (209 to 236 atoms): 814 to 2,171 s each on 32 vCPUs (AMD EPYC, Intel Xeon).", "rev-vdW-DF2 single point, with a search for lower electronic states, 14 runs (187 to 236 atoms): 457 to 2,232 s each on 16 vCPUs (AMD EPYC, Intel Xeon).", "optB88-vdW single point, with a search for lower electronic states, 14 runs (187 to 236 atoms): 583 to 2,261 s each on 16 vCPUs (AMD EPYC, Intel Xeon).", "rev-vdW-DF2 single point of a molecule in the DFT code, with a search for lower electronic states, 2 runs (2 to 22 atoms): 12 to 69 s each on 8 vCPUs (AMD EPYC).", "optB88-vdW single point of a molecule in the DFT code, with a search for lower electronic states, 2 runs (2 to 22 atoms): 10 to 156 s each on 8 vCPUs (AMD EPYC, Intel Xeon).", "rev-vdW-DF2 single point, with a search for lower electronic states, 4 runs (209 to 236 atoms): 215 to 1,269 s each on 32 vCPUs (AMD EPYC, Intel Xeon).", "optB88-vdW single point, with a search for lower electronic states, 4 runs (209 to 236 atoms): 394 to 1,168 s each on 32 vCPUs (AMD EPYC, Intel Xeon)."]}